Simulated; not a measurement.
{"formula": "C12H18Br2", "space_group": "P2_1/c", "property": "electric field gradients and quadrupole couplings", "method": {"name": "r²SCAN+rVV10", "program": "dft", "known_error": "In our tests on 74 crystals, 83 quadrupole couplings of various elements lay typically 10% from the measured ones, and within 25% four times in five, though small ones can be far off."}, "notes": ["The gradients are for atoms at rest. Vzz is the tensor's principal value of largest size. A coupling is the size of eQVzz/h, for the isotope's tabulated quadrupole moment Q (Stone, IAEA, INDC(NDS)-0833, 2021). A site's number counts its element's sites in the structure's order.", "Our tests had no ²H. Where water or a CH₃, NH₃ or NH₄ group turns, a measured coupling is an average, and can be far smaller.", "The remaining notes are on the crystal's structure and ground state.", "In a crystal of molecules, the gap in r²SCAN+rVV10 was typically 35 to 45% narrower than by G₀W₀ in our tests."], "structure": {"cell": {"a": 6.194, "b": 13.295, "c": 7.626, "beta": 113.37}, "sites": [["C", "4e", 0.0576, 0.1113, 0.0326], ["C", "4e", 0.1132, 0.5626, 0.3942], ["C", "4e", 0.1217, 0.601, 0.2103], ["C", "4e", 0.1706, 0.0486, 0.9257], ["C", "4e", 0.201, 0.6332, 0.5613], ["C", "4e", 0.2147, 0.1962, 0.1435], ["H", "4e", -0.0318, 0.5743, 0.0877], ["H", "4e", 0.1241, 0.6829, 0.2048], ["H", "4e", 0.1206, 0.252, 0.1912], ["H", "4e", 0.1273, 0.0829, 0.7852], ["H", "4e", 0.2656, 0.7065, 0.5425], ["H", "4e", 0.2788, 0.573, 0.1945], ["H", "4e", 0.2898, 0.2352, 0.0547], ["H", "4e", 0.3616, 0.0561, 1.0013], ["H", "4e", 0.3605, 0.1671, 0.2693], ["Br", "4e", 0.3832, 0.5868, 0.8187]], "relaxed_in": "r²SCAN+rVV10", "starting_structure": "a measured one from the Crystallography Open Database"}, "values": {"sites": {"C1": {"Vzz_1e21_V_per_m2": 1.67, "asymmetry": 0.46}, "C2": {"Vzz_1e21_V_per_m2": 1.66, "asymmetry": 0.42}, "C3": {"Vzz_1e21_V_per_m2": 0.81, "asymmetry": 0.19}, "C4": {"Vzz_1e21_V_per_m2": -0.81, "asymmetry": 0.55}, "C5": {"Vzz_1e21_V_per_m2": 4.87, "asymmetry": 0.65}, "C6": {"Vzz_1e21_V_per_m2": 0.75, "asymmetry": 0.2}, "H1": {"Vzz_1e21_V_per_m2": 2.76, "asymmetry": 0.02, "isotope": "2H", "quadrupole_coupling_size_MHz": 0.191, "highest_NQR_line_MHz": 0.144}, "H2": {"Vzz_1e21_V_per_m2": 2.83, "asymmetry": 0.04, "isotope": "2H", "quadrupole_coupling_size_MHz": 0.196, "highest_NQR_line_MHz": 0.149}, "H3": {"Vzz_1e21_V_per_m2": 2.83, "asymmetry": 0.04, "isotope": "2H", "quadrupole_coupling_size_MHz": 0.196, "highest_NQR_line_MHz": 0.149}, "H4": {"Vzz_1e21_V_per_m2": 2.7, "asymmetry": 0.06, "isotope": "2H", "quadrupole_coupling_size_MHz": 0.186, "highest_NQR_line_MHz": 0.142}, "H5": {"Vzz_1e21_V_per_m2": 2.83, "asymmetry": 0.11, "isotope": "2H", "quadrupole_coupling_size_MHz": 0.196, "highest_NQR_line_MHz": 0.152}, "H6": {"Vzz_1e21_V_per_m2": 2.77, "asymmetry": 0.03, "isotope": "2H", "quadrupole_coupling_size_MHz": 0.191, "highest_NQR_line_MHz": 0.145}, "H7": {"Vzz_1e21_V_per_m2": 2.78, "asymmetry": 0.03, "isotope": "2H", "quadrupole_coupling_size_MHz": 0.192, "highest_NQR_line_MHz": 0.145}, "H8": {"Vzz_1e21_V_per_m2": 2.7, "asymmetry": 0.05, "isotope": "2H", "quadrupole_coupling_size_MHz": 0.187, "highest_NQR_line_MHz": 0.142}, "H9": {"Vzz_1e21_V_per_m2": 2.77, "asymmetry": 0.03, "isotope": "2H", "quadrupole_coupling_size_MHz": 0.191, "highest_NQR_line_MHz": 0.145}, "Br": {"Vzz_1e21_V_per_m2": 70.6, "asymmetry": 0.06, "Vzz_axis": "towards a neighbouring C", "isotope": "79Br", "quadrupole_coupling_size_MHz": 527, "highest_NQR_line_MHz": 264}}}, "ground_state": {"method": "r²SCAN+rVV10", "program": "dft", "energy_above_hull_meV_per_atom": 120, "magnetic_order": "none"}, "notes_on_the_results": {"notes": ["Among the atoms of Br, Vzz lies along 2 different directions.", "By Löwdin's projections, Br's p orbital along the axis of Vzz holds 1.24 electrons, and the two across it 1.95 each on average. These counts move charge from anions to cations, so they compare only between sites with like neighbours, and to about 0.03 electron. In our tests such counts followed large changes of a gradient, but not always those of about 10%.", "The remaining notes are on the crystal's structure and ground state.", "Its volume ends 7% smaller than in the measured structure from which it began. The calculation leaves out thermal and zero-point expansion."]}, "run_times": {"this_property": ["r²SCAN+rVV10 single point with electric field gradients (64 atoms, 90 k-points): 19 s on 16 vCPUs (AMD EPYC).", "r²SCAN+rVV10 single point (64 atoms, 90 k-points): 34 s on 16 vCPUs (AMD EPYC).", "Together these used 14 vCPU-minutes."]}}